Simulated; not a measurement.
{"formula": "MgCO3", "space_group": "R-3c", "property": "band gap", "method": {"name": "HSE06, without phonons or spin–orbit coupling, but for the values that name the coupling", "program": "dft"}, "notes": ["HSE06's band edges were sought on its k-mesh, at points where the ground state's bands lie at or near their edges, and where its own levels pointed to a narrower gap. So a place that symmetry doesn't fix is usually taken from those bands, and is only rough.", "Coordinates of k are in the reciprocal axes of the conventional cell."], "caution": "The crystal's structure or ground state is in some doubt; see the notes after the results.", "values": {"band_gap_eV": 7.16, "gap_type": "indirect", "valence_top_at": "near k = (0.31, 0.31, 0)", "conduction_bottom_at": "near k = (0, 0, 1)", "least_direct_gap_eV": 7.69, "least_direct_gap_at": "near k = (0.02, 0.02, 0.67)", "band_gap_with_spin_orbit_eV": 7.16}, "structure": {"cell": {"a": 4.636, "c": 14.949}, "sites": [["Mg", "6b", 0, 0, 0], ["C", "6a", 0, 0, 0.25], ["O", "18e", 0.277, 0, 0.25]], "relaxed_in": "r²SCAN", "starting_structure": "a measured one from the Crystallography Open Database"}, "ground_state": {"method": "r²SCAN", "program": "dft", "energy_above_hull_meV_per_atom": 0, "band_gap_eV": 5.82, "magnetic_order": "none"}, "notes_on_the_results": {"notes": ["Spin–orbit coupling doesn't change the gap in r²SCAN on this structure, and so is taken not to change HSE06's.", "The remaining notes are on the crystal's structure and ground state.", "Learned potentials relaxed some other structures of this formula and put them higher, and DFT didn't calculate them, so one may still be lower."], "on_the_method": {"known_error": "In our tests on 19 crystals other than halides to which it gave over 6 eV, HSE06 missed the measured gap, mostly an edge of absorption, by 0.65 eV on average, and was usually too narrow."}}, "run_times": {"this_property": ["HSE06 single point with band energies (10 atoms, 4×4×4 k-mesh, bands at 4 k-points): 10 s on 16 vCPUs (AMD EPYC).", "r²SCAN+SOC single point with band energies (10 atoms, 100 k-points, with a search for the band edges): 32 s on 16 vCPUs (Intel Xeon).", "Together these used 11 vCPU-minutes.", "Of these, the runs added for a study of the band edges with spin–orbit coupling used 8.5 vCPU-minutes."]}}